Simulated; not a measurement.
{"formula": "K2UO2F4", "space_group": "C2/m", "property": "refractive index and optical absorption", "method": {"name": "r²SCAN by independent particles, moved to HSE06's gap, without excitons, local fields, phonons or spin–orbit coupling", "program": "our DFT code", "known_error": "In our tests on 54 crystals with direct gaps over 1.2 eV, it missed the refractive index measured below the gap by 3% on average, while Abbe numbers were about a quarter too high, and absorption near the edge was often only half the measured."}, "notes": ["The onsets share the error of HSE06's gap.", "Coordinates of k are in the reciprocal axes of the conventional cell.", "The remaining notes are on the crystal's structure and ground state.", "Where empty 5f levels set the gap, that in r²SCAN can be far narrower than a hybrid functional's, and we haven't tested it against measurement.", "With spin–orbit coupling a gap in r²SCAN is usually too narrow, so it needn't be nearer the real one than the gap without."], "caution": "Some of these results are doubtful; see the notes after them.", "values": {"refractive_index_at_long_wavelengths": 1.58, "electronic_permittivity": 2.49, "refractive_index_at_589_nm": 1.59, "refractive_index_at_589_nm_by_polarisation": {"at 43° from c": 1.52, "along b": 1.55, "at 46° from a": 1.7}, "birefringence_at_long_wavelengths": 0.175, "birefringence_at_589_nm": 0.18, "abbe_number": 60, "onset_of_direct_absorption_at_1_per_μm_eV": 5.96, "onset_above_band_gap_eV": 0.89, "onset_of_direct_absorption_at_10_per_μm_eV": 6.43, "direct_absorption_at_589_nm_per_μm": 0, "efficiency_of_an_ideal_solar_cell_0.5_μm_thick_by_direct_absorption_percent": 0.0}, "structure": {"cell": {"a": 10.394, "b": 6.313, "c": 4.538, "beta": 92.82}, "sites": [["K", "4i", 0.3392, 0, 0.6831], ["U", "2a", 0, 0, 0], ["O", "4i", 0.1258, 0, 0.2905], ["F", "8j", 0.1032, 0.2649, 0.8006]], "relaxed_in": "r²SCAN", "starting_structure": "a calculated one from the Alexandria database"}, "ground_state": {"method": "r²SCAN", "program": "our DFT code", "energy_above_hull_meV_per_atom": 28, "magnetic_order": "none"}, "repeats": [{"of": "an absorption spectrum", "report": ["Optical spectrum by independent particles, in VASP with r²SCAN, on the structure that r²SCAN relaxed in our DFT code, without excitons, local fields, phonons or spin–orbit coupling. It takes from our DFT code what the highest bands add to ε₁. VASP's own direct gap at our DFT code's k-point is 2.96 eV, against 2.97 in our DFT code. VASP's spectrum is moved to the first run's gaps in HSE06, which weren't repeated here.", "It gives: Kane energy of the transition across the least direct gap, 0.00 eV; photon energy at which absorption reaches 1 per μm, 5.95 eV; height of the onset of absorption above the band gap, 0.88 eV; absorption coefficient at 589 nm, 0.00 per μm; refractive index at 589 nm, 1.59; birefringence at 589 nm, 0.179; electronic permittivity by independent particles, 2.49; Abbe number, 59.8; long-wave birefringence by independent particles, 0.174; limiting solar efficiency of a film 500 nm thick, 0.0%."]}], "notes_on_the_results": {"notes": ["Every transition is moved up by 2.12 eV, which makes the least direct gap 5.08 eV, as in HSE06. That is also its band gap.", "The transition across r²SCAN's least direct gap, at the zone-boundary point k = (0.5, 0.5, −0.5), is forbidden or nearly so: its Kane energy 2|p|²/m is under 0.01 eV. No transition at that point up to 3.0 eV higher has a mean Kane energy of 1 eV.", "Direct absorption that is under 1 per μm, but can still matter in a thick piece, begins at the least direct gap of 5.08 eV.", "Some polarisation reaches 1 per μm at 5.09 eV, but from 5.19 to 5.91 eV none does, and only at 6.23 eV do they all. The first polarisation lies along c and the last at 26° from a, 69° apart. In between, the strongest absorption falls back to 0.00 per μm, at 5.32 eV.", "Up to 12 eV, the mean ε₂, smoothed by 0.1 eV, has 6 peaks, of which the lowest in energy and the most prominent are 1.1 at 6.6 eV, 3.7 at 8.4 eV, 1.4 at 10.6 eV and 5.0 at 11.8 eV.", "With an empty 5f shell, the real absorption can begin far under HSE06's gap. UO₃'s begins about 1 eV under it (Wei et al., Chem. Sci. 16, 6744, 2025), and uranyl salts absorb from 2.5 eV (Skrodzki et al., Sci. Rep. 8, 11629, 2018), though our HSE06 gives UO₂F₂ a gap of 5.0 eV. If p, d or f levels of uranium form a band edge, spin–orbit coupling mixes them, which can brighten a weak or forbidden transition, though not one that parity forbids, and can shrink the spread between polarisations. r²SCAN misplaces the f levels of uranium, so the transitions from or to them are unreliable.", "Spin–orbit coupling, which is left out, narrows the least direct gap by 0.32 eV, and may move the onsets by as much.", "A weaker band lies below the main absorption, and the onset at 1 per μm may be either's.", "A uranyl group also absorbs light from about 2.5 eV (Skrodzki et al., 2018, Sci. Rep. 8, 11629), by an excitation within the group, which a band gap leaves out."]}, "run_times": {"this_property": ["Our DFT code, HSE06 single point with band energies (9 atoms, 60 k-points, bands at 4 k-points): 70 s on 16 vCPUs (Intel Xeon).", "Our DFT code, r²SCAN single point with independent-particle optics (9 atoms, 120 k-points, 60-point k-mesh for the optics, 79 bands, k·p interpolation between the k-points): 46 s on 4 vCPUs (Intel Xeon).", "Our DFT code, r²SCAN single point with independent-particle optics (9 atoms, 120 k-points, 1 k-point for the optics, 28 empty bands): 26 s on 4 vCPUs (Intel Xeon).", "Together these used 23 vCPU-minutes."]}}